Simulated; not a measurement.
{"formula": "HoPt2", "space_group": "Fd-3m", "property": "relaxed structure and ground state", "method": {"name": "PBEsol", "program": "VASP 6.6.1", "in_general": "The crystal is relaxed with density functional theory in VASP, a plane-wave PAW code, using PBEsol, a GGA functional, with spin. DFT starts from a learned potential's guess (PET-MAD or PET-OMat) where that lies near the starting structure, and from the starting structure too where the guess goes far. A few collinear magnetic orders are tried wherever a moment survives, and the relaxation keeps the starting symmetry unless such an order lowers it. All this is at 0 K, for perfectly ordered crystals, without zero-point energy, spin–orbit coupling, a Hubbard U or long-range dispersion forces. VASP gives the energies, forces and stresses, and our own optimiser moves the atoms and the cell, with the stress corrected for the finite cutoff.", "caveats": ["Holding 4f in the core can leave false steps in formation energy against La and Lu, which keep it in the valence. We haven't measured them in PBEsol. A frozen 4f shell overstates the lanthanides' contraction. In our r²SCAN tests against measured cells, insulators' volumes were typically 2% too large with Pr or Nd and 1 to 2% too small with Dy to Tm, against 0.5% too large with Y, La or Lu.", "Our PAW files hold the 4f electrons of Ho in the core, as those of a trivalent ion, so its 4f moments and levels are left out unless a method treats that shell by name."]}, "notes": ["Ho is calculated as trivalent, with its 4f electrons held in the core, so their moment and levels are left out.", "Holding 4f in the core can leave false steps in formation energy against La and Lu, which keep it in the valence. We haven't measured them in PBEsol. A frozen 4f shell overstates the lanthanides' contraction. In our r²SCAN tests against measured cells, insulators' volumes were typically 2% too large with Pr or Nd and 1 to 2% too small with Dy to Tm, against 0.5% too large with Y, La or Lu."], "structure": {"origin_choice": 2, "cell": {"a": 7.566}, "sites": [["Ho", "8a", 0.125, 0.125, 0.125], ["Pt", "16d", 0.5, 0.5, 0.5]], "relaxed_in": "PBEsol", "starting_structure": "a measured one from the Crystallography Open Database", "before_relaxation": {"space_group": "Fd-3m", "origin_choice": 2, "cell": {"a": 7.586}, "sites": [["Ho", "8a", 0.125, 0.125, 0.125], ["Pt", "16d", 0.5, 0.5, 0.5]]}}, "values": {"volume_Å3_per_atom": 18.05, "density_g_per_cm3": 17.03, "formation_energy_eV_per_atom": -1.125, "band_gap_eV": 0.0, "magnetic_order_without_4f_moments": "none"}, "measured": ["Measured at an unlisted temperature: a = 7.586 Å (Transactions of the Metallurgical Society of AIME 236, 1509, 1966; COD 1537883). The relaxed volume is 0.8% smaller."], "notes_on_the_results": {"notes": ["Relaxed HoPt₂: space group Fd-3m, 6 atoms in the primitive cell, 18.05 Å³ per atom, 17.03 g/cm³", "Neighbours: Ho has 12 Pt at 3.14 Å and 4 Ho at 3.28 Å. Pt has 6 Pt at 2.67 Å and 6 Ho at 3.14 Å [icosahedron].", "Formation energy: −1.125 eV per atom, from hcp Ho (space group P6_3/mmc) and fcc Pt (space group Fm-3m).", "Magnetism: no moments. No lower state came from starting with parallel spins. Ho's 4f moment is left out, since its 4f electrons are held in the core.", "Band gap (PBEsol): none, so it is a metal. The density of states at the Fermi level, averaged over about 0.1 eV, is 0.53 per eV per atom."]}, "run_times": {"this_calculation": ["The learned potential PET-OMat, first guess at the structure, which DFT may not use (6 atoms): 7 s on 4 vCPUs (AMD EPYC).", "VASP, PBEsol single point, 4 runs (6 atoms): from 14 s (6×6×6 k-mesh, light settings) to 31 s (6×6×6 k-mesh, spin-polarised, light settings) on 16 vCPUs (AMD EPYC), summing to 82 s.", "The learned potential PET-OMat, finite-difference Hessian to precondition DFT's relaxation (6 atoms): 6 s on 4 vCPUs (AMD EPYC).", "VASP, PBEsol relaxation (6 atoms, 6×6×6 k-mesh, 3 steps): 41 s on 16 vCPUs (AMD EPYC).", "VASP, PBEsol single point with band energies (6 atoms, 432 k-points, bands at 45 k-points): 35 s on 16 vCPUs (AMD EPYC).", "Together these used 43 vCPU-minutes."]}}